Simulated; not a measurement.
{"formula": "Ge3TeSe2", "space_group": "P2_1/m", "property": "quasiparticle band gap", "method": {"name": "G₀W₀ from HSE06, without phonons or spin–orbit coupling, but for the values that name the coupling", "program": "dft", "known_error": "In our tests on six crystals whose gaps in r²SCAN are too narrow to start from, G₀W₀ from HSE06 without spin–orbit coupling was 0.1 to 0.5 eV wider than the measured gap."}, "notes": ["For the gap with spin–orbit coupling, each band edge is moved as the coupling moves it in r²SCAN.", "The DFT code gives the quasiparticle levels, and our own scripts extrapolate them in plane waves and k-points and interpolate them onto a denser mesh of k-points.", "Coordinates of k are in the reciprocal axes of the conventional cell."], "caution": "The crystal's structure or ground state is in some doubt; see the notes after the results.", "values": {"band_gap_eV": 0.62, "gap_type": "indirect", "valence_top_at": "zone-boundary point k = (0, 0, 0.5)", "conduction_bottom_at": "zone-boundary point k = (0.5, 0, −0.5)", "least_direct_gap_eV": 1.12, "least_direct_gap_at": "near k = (0.34, 0, 0.39)", "numerical_error_eV": 0.06, "quasiparticle_weight_at_valence_top": 0.78, "quasiparticle_weight_at_conduction_bottom": 0.79, "gap_between_the_same_states_in_HSE06_eV": 0.49, "gap_between_the_same_states_with_bare_exchange_eV": 4.3, "band_gap_with_spin_orbit_eV": 0.58, "least_direct_gap_with_spin_orbit_eV": 1.09}, "structure": {"cell": {"a": 6.045, "b": 3.93, "c": 12.611, "beta": 96.72}, "sites": [["Ge", "2e", 0.1502, 0.25, 0.156], ["Ge", "2e", 0.2141, 0.25, 0.5104], ["Ge", "2e", 0.3569, 0.25, 0.838], ["Te", "2e", 0.5564, 0.25, 0.3721], ["Se", "2e", 0.7632, 0.25, 0.0467], ["Se", "2e", 0.9708, 0.25, 0.7276]], "relaxed_in": "r²SCAN+rVV10", "starting_structure": "a calculated one from the Alexandria database"}, "ground_state": {"method": "r²SCAN+rVV10", "program": "dft", "energy_above_hull_meV_per_atom": 76, "band_gap_eV": 0.26, "band_gap_with_spin_orbit_eV": 0.22, "magnetic_order": "none"}, "notes_on_the_results": {"notes": ["On 18 k-points, with the screening and the empty bands cut off at 100 eV, G₀W₀'s gap is an unconverged 0.55 eV. Extrapolating the mesh, from 8 and 18 points, changes that by 0.00 eV. Extrapolating the basis, by runs with harder PAW files and cutoffs of up to 260 eV on a coarser mesh, and by a remainder that is fitted to higher cutoffs in small cells, changes it by +0.07 eV. An edge lies between the mesh's points, where the correction is interpolated. The numerical error is about ±0.06 eV, mostly from the basis.", "The remaining notes are on the crystal's structure and ground state.", "The crystal's relaxation moved far from the starting structure.", "Another structure of this formula, one from OQMD in space group P3m1, lies 21 meV per atom below the crystal."]}, "run_times": {"this_property": ["G₀W₀@HSE06 quasiparticle energies with their ground state, 2 runs (12 atoms, 766 bands, 100 eV screening cutoff): 89 s (4 k-points) and 2.7 min (8 k-points) on 4 vCPUs (Intel Xeon).", "G₀W₀@HSE06 quasiparticle energies with their ground state, 3 runs (12 atoms): from 46 s (4 k-points, 817 bands, 105 eV screening cutoff) to 98 s (4 k-points, 1,522 bands, 165 eV screening cutoff) on 16 vCPUs (Intel Xeon), summing to 3.2 min.", "G₀W₀@HSE06 quasiparticle energies with their ground state (12 atoms, 4 k-points, 2,922 bands, 260 eV screening cutoff): 1.8 min on 60 vCPUs (Intel Xeon).", "r²SCAN+rVV10 single point with band energies, 2 runs (12 atoms, 80 k-points): 15 s (bands at 8 k-points) and 16 s (bands at 3 k-points) on 4 vCPUs (Intel Xeon).", "r²SCAN single point, 2 runs (12 atoms): 12 s (36 k-points) and 26 s (140 k-points) on 4 vCPUs (AMD EPYC).", "r²SCAN single point with band energies (12 atoms, 80 k-points, bands at 148 k-points): 14 s on 16 vCPUs (AMD EPYC).", "r²SCAN single point with band energies, 2 runs (12 atoms, 80 k-points): 22 s (bands at 10 k-points) and 27 s (bands at 21 k-points) on 4 vCPUs (AMD EPYC).", "r²SCAN+SOC single point with band energies (12 atoms, 60 k-points, with a search for the band edges over many further k-points): 26 s on 16 vCPUs (Intel Xeon).", "r²SCAN single point with band energies (12 atoms, 80 k-points, bands at 3 k-points): 14 s on 4 vCPUs (Intel Xeon).", "Together these used 3.3 vCPU-hours."]}}